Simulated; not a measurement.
{"formula": "Ti8Pd3Ag", "space_group": "P4/mmm", "property": "optical response and colour of a metal", "method": {"name": "r²SCAN", "program": "dft", "known_error": "In our tests on 21 metals, its reflectance near 633 nm missed the measured one by 4 percentage points in the median, but by 19 to 28 in copper, TiN and AuAl₂, and in an earlier test by 38 in VN."}, "notes": ["The spectrum is that of independent particles, without local fields or spin–orbit coupling. The free electrons' damping isn't calculated, but taken as 0.1 eV. The transitions between bands are smeared by 0.1 eV, and their lifetimes, which would smooth peaks and dips, are left out.", "A reflectance is a flat surface's at normal incidence, and the colour is that of its mirror reflection in daylight. They and ε are means over polarisations. The film is free-standing and has that mean ε, and the sunlight is AM1.5G. The sphere is far smaller than the wavelength, and a value for a range is a mean over photon energy.", "The lowest plasmon is taken as the first energy at which ε₁ rises through zero with an ε₂ under 2, or under 5 if that zero is sharp. The strongest peak of energy loss can lie far higher. Over 8 eV ε₁ often grazes zero, so the plasmon can be many eV wide, and another zero could have counted. Its energy hasn't been tested against measurement."], "values": {"unscreened_plasma_energy_of_free_electrons_eV": 3.82, "least_unscreened_plasma_energy_over_polarisations_eV": 2.76, "polarisation_of_plasmon_and_onset": "across c", "lowest_plasmon_eV": 10.99, "interband_onset_eV": null, "reflectance_percent": {"450 nm": 59, "550 nm": 61, "633 nm": 62, "650 nm": 62}, "permittivity_at_633_nm": {"ε1": -5.9, "ε2": 27}, "interband_ε2": {"0.5 eV": 36, "0.75 eV": 42, "1 eV": 35, "1.25 eV": 34, "1.5 eV": 38, "2 eV": 26, "3 eV": 11, "5 eV": 9.7}, "plasmonic_quality_−ε1/ε2_at_633_nm": 0.21, "colour_CIELAB": {"L*": 82, "a*": -1, "b*": 2, "C*": 2}, "sunlight_absorbed_by_an_opaque_piece_percent": 39, "daylight_through_a_10_nm_film_percent": 18, "width_of_hyperbolic_range_eV": 0.0, "absorption_of_a_small_sphere_in_water_um2_per_um3": {"400 to 700 nm": 15, "700 to 1350 nm": 3.9}, "mean_interband_ε2_from_800_to_2500_nm": 37}, "structure": {"cell": {"a": 3.072, "c": 20.675}, "sites": [["Ti", "2g", 0, 0, 0.1637], ["Ti", "2g", 0, 0, 0.3238], ["Ti", "2h", 0.5, 0.5, 0.08], ["Ti", "2h", 0.5, 0.5, 0.4087], ["Pd", "1a", 0, 0, 0], ["Pd", "2h", 0.5, 0.5, 0.2439], ["Ag", "1b", 0, 0, 0.5]], "relaxed_in": "r²SCAN", "starting_structure": "a guess, made by putting other elements into another crystal's structure, and relaxing or resizing it with learned potentials"}, "ground_state": {"method": "r²SCAN", "program": "dft", "energy_above_hull_meV_per_atom": 7, "magnetic_order": "none"}, "notes_on_the_results": {"notes": ["The free electrons' plasma energy is 3.82 eV (4.3 across c and 2.8 along c). The plasmon is given for light polarised across c, where the crystal conducts best. That polarisation's ε₁ first rises through zero at 0.62 eV, but with an ε₂ of 42 that is too damped to count as a plasmon. The lowest zero that is sharp, or has little loss, is the plasmon at 10.99 eV.", "For light polarised across c, the ε₂ of the transitions between bands is already over 1 at 0.3 eV, the lowest energy that is looked at, so no onset is given. A clear window, in which it stays under 1 just above the plasmon, is looked for only where the plasmon lies under 5 eV.", "At 633 nm, by axis, ε is −11 + 31i across c and 3.3 + 20i along c. Depending on the polarisation, it reflects 67% across c and 51% along c, a contrast of 16 points.", "The absorption of a small sphere of it in water has no strong, clear peak between 0.5 and 5 eV, but rises to 55 μm² per μm³ by 5 eV. The sphere's plasmon needs ε₁ near −3.5 and a small ε₂.", "From 3.41 eV to 4.04 eV, ε₁ is negative for one polarisation and positive for another, and that is the widest of several such stretches. But to count as hyperbolic it has to be larger in size than ε₂ in both, and no such range is 0.05 eV wide. Within that stretch it comes nearest at 3.80 eV, where ε is −1.1 + 11i across c and 2.0 + 14i along c."]}, "run_times": {"this_property": ["r²SCAN single point with independent-particle optics (12 atoms, 392 k-points, 202 bands, k·p interpolation between the k-points): 3.8 min on 4 vCPUs (Intel Xeon)."]}}